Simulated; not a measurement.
{"formula": "Ba4IrAu", "space_group": "C2/c", "property": "Mössbauer parameters", "of": {"nucleus": "193Ir"}, "method": {"name": "r²SCAN+rVV10", "program": "dft", "known_error": "In our tests its isomer shifts missed 7 measured ones by 0.12 mm/s on average, of a range of 2.5, but none was in an alloy."}, "notes": ["The parameters are for atoms at rest. They are calculated with harder PAW data than usual. Velocities are for the γ ray of 73 keV.", "The hyperfine field rests on the calculated magnetic order, leaves out its orbital and dipolar parts, which can be as large, and isn't given as a value. It has hardly been tested at this nucleus, and may be several times off.", "The isomer shift is against Ir metal, from the density at the nucleus by a straight line that is fitted to the measured shifts of 7 sites. So few sites make the known error itself unsure, and five of them are complex ions, which we calculated in salts of our own choice. We have compared this nucleus's splitting with measurement in only one oxide, where they agreed.", "Spin–orbit coupling is left out, which can move the gradients at and beside Ir and Au. In our tests it moved some heavy elements' by next to nothing, and Bi's in Bi₂Se₃ by over half.", "The remaining notes are on the crystal's structure and ground state.", "r²SCAN+rVV10 can give a metal moments that are too large, or that the real one lacks, and can choose the wrong order."], "caution": "Some of these results are doubtful; see the notes after them.", "values": {"sites": {"Ir": {"isomer_shift_mm_per_s": 3.08, "quadrupole_splitting_mm_per_s": null, "contact_hyperfine_field_T": null}}}, "structure": {"cell": {"a": 9.314, "b": 17.881, "c": 7.809, "beta": 125.83}, "sites": [["Ba", "8f", 0.2308, 0.184, 0.2483], ["Ba", "8f", 0.2302, 0.0521, 0.7295], ["Ir", "4e", 0, 0.0767, 0.25], ["Au", "4e", 0, 0.5714, 0.25]], "relaxed_in": "r²SCAN+rVV10", "starting_structure": "a calculated one from the Alexandria database"}, "ground_state": {"method": "r²SCAN+rVV10", "program": "dft", "energy_above_hull_meV_per_atom": 43, "magnetic_order": "ferromagnetic", "kind_of_order_is_decided_in_this_method": false}, "notes_on_the_results": {"notes": ["At Ir the quadrupole splitting comes out as 0.36 mm/s in size. That isn't given as a value, since a coarser mesh of k-points changes it by 0.12 mm/s.", "At Ir the calculation gives a contact hyperfine field of +38.9 T, counted as positive along the crystal's net spin moment."]}, "run_times": {"this_property": ["r²SCAN+rVV10 single point with electric field gradients, 2 runs (12 atoms, spin-polarised, 800 eV cutoff): 5.8 min (189 k-points) and 12 min (384 k-points) on 16 vCPUs (AMD EPYC)."]}}